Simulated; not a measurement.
{"formula": "CoHfBr6", "space_group": "P-31c", "property": "effective masses", "method": {"name": "r²SCAN+U+rVV10 without spin–orbit coupling or phonons, as the bare bands' conductivity masses, averaged over each edge's carriers at 300 K", "program": "The DFT code and BoltzTraP2 26.3.1"}, "notes": ["A carrier's mass is the harmonic mean over directions.", "The distance to the next band is the least at one k-point, among the states within 0.1 eV of the edge.", "The moments are held in their order, which a real crystal may have lost at 300 K. Another order, even of nearly the same energy, can halve or double a heavy mass.", "Values are capped at 50 mₑ. A heavier mass is only rough, and the interpolation's noise can make it far too light.", "These masses can depend strongly on the U, and with the same U two codes differed by a quarter in one of our tests. Real carriers in such a crystal may hop as small polarons, which are left out.", "The remaining notes are on the crystal's structure and ground state.", "In our tests on five chlorides and bromides, the gap in r²SCAN with a U was up to 1.5 eV too narrow.", "r²SCAN+U+rVV10 can choose the wrong magnetic order, or give one to a crystal that really has none."], "caution": "Some of these results are doubtful; see the notes after them.", "structure": {"cell": {"a": 6.538, "c": 12.397}, "sites": [["Co", "2a", 0, 0, 0.25], ["Hf", "2c", "1/3", "2/3", 0.25], ["Br", "12i", 0.013, 0.3329, 0.1295]], "relaxed_in": "r²SCAN+U+rVV10 (U = 2.3 eV on Co)", "starting_structure": "a calculated one, made by putting other elements into a structure from the Materials Project or the Crystallography Open Database and relaxing it with the learned potential PET-OMat"}, "values": {"electron_mass_mₑ": 16, "electron_masses_by_direction_mₑ": {"in the ab plane": 11, "along c": "over 50"}, "electron_density_of_states_mass_mₑ": 14, "effective_density_of_conduction_states_at_300_K_per_cm3": 1.4e+21, "conduction_bottom_at": "H", "distance_to_the_next_conduction_band_of_its_spin_eV": 0.52, "hole_mass_mₑ": 3.9, "hole_masses_by_direction_mₑ": {"in the ab plane": 2.8, "along c": 20}, "hole_density_of_states_mass_mₑ": 7.8, "effective_density_of_valence_states_at_300_K_per_cm3": 5.5e+20, "valence_top_at": "H", "distance_to_the_next_valence_band_of_its_spin_eV": 0.0}, "ground_state": {"method": "r²SCAN+U+rVV10", "program": "dft", "energy_above_hull_meV_per_atom": 0, "magnetic_order": "antiferromagnetic"}, "notes_on_the_results": {"notes": ["Electrons, whose edge lies at H: 10.7 mₑ in the ab plane and 1600 along c, with a harmonic mean of 16.0. Their density-of-states mass, with all bands and valleys, is 14.5 mₑ. At the edge's own wavevector, the next band of its spin lies 0.60 eV higher. Among the states within 0.1 eV of the edge, that vertical distance falls to about 0.52 eV."], "on_the_method": {"known_error": "We have no test on magnets or on bands as narrow as its electrons' and holes', whose masses depend strongly on the functional and the U, and whose real carriers often hop as small polarons."}}, "run_times": {"this_property": ["r²SCAN+U+rVV10 single point with band energies, 7 runs (16 atoms, 108 k-points, spin-polarised): from 29 s (bands at 2 k-points) to 4.1 min (bands at 320 k-points) on 16 vCPUs (Intel Xeon), summing to 12 min.", "BoltzTraP2, band interpolation and Boltzmann transport (16 atoms, 18 bands, 241 irreducible k-points): 13 s on 4 vCPUs (Intel Xeon).", "Together these used 3.3 vCPU-hours."]}}